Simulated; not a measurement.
{"formula": "Ag2MgInF7", "space_group": "Imma", "property": "vacancy", "of": {"defect": "Mg vacancy", "charge": 0}, "method": {"name": "r²SCAN supercell, relaxed in a fixed cell", "program": "dft", "known_error": "In 25 pure metals the vacancy's energy was 0.3 eV from the measured one on average and up to 1.1 eV off, and five vacancies other than O's in compounds with a gap were 0.2 to 1.1 eV too low; no alloy or metallic compound was checked, and of magnetic compounds only two oxides, whose O vacancies were 0.3 and 0.9 eV too high."}, "notes": ["It is in a supercell of 88 atoms that repeats every 10.8 Å.", "In the compound the chemical potential of Mg is at most its element's, and wherever it is lower, the vacancy costs less by as much.", "Only the neutral defect was calculated, though in a crystal with a gap a charged one may cost less.", "The remaining notes are on the crystal's structure and ground state.", "r²SCAN puts Cu's and Ag's filled d levels too high, so such a compound's gap is typically 1 to 2 eV too narrow, and can close."], "caution": "Some of these results are doubtful; see the notes after them.", "values": {"formation_energy_with_its_atom_put_in_its_element_eV": 9.64, "the_same_with_no_atom_moved_eV": 12.54, "element_as": "hcp Mg (space group P6_3/mmc)", "change_of_net_moment_muB": null}, "structure": {"cell": {"a": 7.466, "b": 10.582, "c": 7.803}, "sites": [["Ag", "4a", 0, 0, 0], ["Ag", "4c", 0.25, 0.25, 0.25], ["Mg", "4d", 0.25, 0.25, 0.75], ["In", "4b", 0, 0, 0.5], ["F", "4e", 0, 0.25, 0.8153], ["F", "8h", 0, 0.1012, 0.269], ["F", "16j", 0.2073, 0.1191, 0.5709]], "relaxed_in": "r²SCAN", "starting_structure": "a calculated one from the Materials Cloud three-dimensional crystals database, as copied in the data set Massive Atomic Diversity"}, "ground_state": {"method": "r²SCAN", "program": "dft", "energy_above_hull_meV_per_atom": 9, "magnetic_order": "none"}, "notes_on_the_results": {"notes": ["Relaxing moves the nearest atoms: 6 F by up to 0.47 Å outwards. The distances that shorten by 0.4 Å or more, to under 3.6 Å, are 2 Ag–Ag from 3.78 to 3.09 Å, 2 Ag–F from 3.01 to 2.23 Å, 2 Ag–Mg from 3.78 to 3.35 Å, 4 Ag–F from 2.88 to 2.43 Å, 1 Ag–F from 3.87 to 2.44 Å, 2 Ag–F from 3.01 to 2.52 Å and 11 more, which may include new bonds. Further out, 3 Ag move by 0.7 to 1.1 Å.", "It has no moment. A state with 2.0 μB lies 0.17 eV lower in this cell. It was set aside, since it lies higher once each has its estimated correction for band filling. That estimate is rough for such a vacancy, so its moment is unsure. The crystal's gap in r²SCAN is 1.87 eV, and the vacancy leaves 2.0 holes in the valence band or near it. Electrons or holes crowd the band of so small a cell, and an estimate of that, 0.64 eV, has been taken off the energy. Even so, the vacancy's energy can lie 0.5 eV from a lone one's.", "Many real oxides, nitrides and halides trap a hole on one or two anions beside a cation's vacancy, and a functional without exact exchange tends to spread it. So such a vacancy's empty levels may lie much deeper in the gap, and nothing here shows that it is a shallow acceptor.", "A learned potential (PET-OMat) finds the crystal itself ready to distort, which may be its own error, so DFT started from the undistorted crystal. There was no general search for other minima, and one may be lower. Four further starting structures for DFT had a new bond between two of the vacancy's anions. One of those gave the lowest form, though those anions moved apart again. Also relaxed: the same site from a starting structure with bonded anions, 0.05 eV higher (its largest move is Ag's 1.02 Å and its shortest new contact is Ag–F at 2.24 Å); the same site from the undistorted crystal, 0.13 eV higher (its largest move is Ag's 0.65 Å and its shortest new contact is Ag–F at 2.26 Å)."]}, "run_times": {"this_property": ["The learned potential PET-OMat, relaxations of a supercell with a vacancy (87 atoms, 1 defect position): 1.9 min on 16 vCPUs (AMD EPYC).", "r²SCAN relaxation in a fixed cell, 11 runs (9 k-points): from 50 s (88 atoms, 9 steps) to 3.0 min (87 atoms, 14 steps) on 16 vCPUs (AMD EPYC), summing to 21 min.", "r²SCAN single point, 15 runs: from 27 s (87 atoms, 9 k-points) to 2.3 min (87 atoms, 9 k-points, spin-polarised) on 16 vCPUs, summing to 16 min.", "r²SCAN single point, 2 runs (22 atoms): 12 s (36 k-points) and 16 s (4×4×4 k-mesh) on 4 vCPUs (AMD EPYC).", "Together these used 10 vCPU-hours.", "Its runs, timed or not, include those on the perfect crystal, but not any shared ones behind its element's energy."]}}